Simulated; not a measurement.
{"formula": "Ra2Cu2O3", "space_group": "C2/m", "property": "orbital make-up of the electronic states", "method": {"name": "r²SCAN, with Löwdin's projections of the states", "program": "our DFT code", "known_error": "In our tests on 61 crystals, our DFT code and VASP agreed within 0.05 eV on a centre and 1 point on a share nine times in ten, but another choice of orbitals often changes a share by 10 to 60% of itself, and typically moves a centre by 0.1 eV, or by 0.3 for an early metal's d and 0.7 for a metal's p."}, "notes": ["Our DFT code projects the states on free atoms' orbitals, made orthogonal by Löwdin's method, and our own script averages over energy, so counts and shares are approximate.", "A shell's centre is the mean energy of the middle 80% of its filled states, over all its element's atoms, and its marks are the means around their 10% and 90% points. Its count includes its share of the bonds, so a formally empty shell has one too.", "What a shell has below the lowest energy that is counted, as in the 2s bands of N, O and F, is left out, so its count can be short.", "Energies are from the valence-band top, and states are counted down to −12 eV. A shell may have gaps between its marks, so its centre is a mean and needn't be a level. Weight in a distant band can pull a mark far out, and the centre too.", "The shares of the highest filled and the lowest empty state are means over any states that are degenerate with them. Those within 0.3 eV can differ, since a flatter band nearby can outweigh that state.", "The empty d shell of Ra is projected on for the shares, and not for the counts.", "The d shell of Ra is wide enough to take in part of the neighbours' states, so its weight in the filled states can be too high.", "The values leave out spin–orbit coupling.", "The remaining notes are on the crystal's structure and ground state.", "Nearly all the compounds of Ra from which the hull is built are copies of like elements' compounds, so a missing competing phase is likelier than usual.", "r²SCAN binds monovalent Cu in oxides too weakly against divalent Cu and the metal, by about 0.1 eV for each Cu atom in our test against measurement. So it makes Cu₂O unstable against CuO and Cu, though the real one is stable.", "r²SCAN puts Cu's and Ag's filled d levels too high, so such a compound's gap is typically 0.8 to 1.5 eV too narrow, and can close."], "caution": "Some of these results are doubtful; see the notes after them.", "structure": {"cell": {"a": 13.588, "b": 4.211, "c": 5.659, "beta": 101.41}, "sites": [["Ra", "4i", 0.3664, 0, 0.7078], ["Cu", "4i", 0.0839, 0, 0.7887], ["O", "2a", 0, 0, 0], ["O", "4i", 0.1693, 0, 0.5922]], "relaxed_in": "r²SCAN", "starting_structure": "a guess, made by putting other elements into another crystal's structure, with its cell estimated from like compounds, by learned potentials and a fit to DFT's volumes"}, "values": {"filled_shells": {"Cu 3d": {"electrons_per_atom": 9.5, "centre_eV": -1.81, "lower_mark_eV": -3.7, "upper_mark_eV": -0.5}, "O 2p": {"electrons_per_atom": 5.3, "centre_eV": -2.88, "lower_mark_eV": -5.2, "upper_mark_eV": -0.5}}, "shares_within_0.3_eV_of_the_valence_band_top_percent": {"Cu 3d": 53, "O 2p": 41, "Ra 6d": 3, "the rest": 3}, "shares_within_0.3_eV_of_the_conduction_band_bottom_percent": {"Cu 3d": 26, "O 2p": 14, "Ra 6d": 6, "the rest": 54}, "shares_of_the_highest_filled_state_percent": {"Cu 3d": 49, "O 2p": 45, "Ra 6d": 3, "the rest": 3}, "shares_of_the_lowest_empty_state_percent": {"Cu 3d": 31, "O 2p": 11, "Ra 6d": 1, "the rest": 57}}, "ground_state": {"method": "r²SCAN", "program": "our DFT code", "energy_above_hull_meV_per_atom": 3, "magnetic_order": "none"}, "notes_on_the_results": {"notes": ["The rest of the states lies in shells that aren't named, such as most elements' outer s, or in no orbital, as between the atoms. At the conduction-band bottom it is so large that the named shells are a poor description. Most metals' empty p shells aren't projected on, so their neighbours' counts and shares take in part of that weight."]}, "run_times": {"this_property": ["Our DFT code, r²SCAN single point with density of states, 2 runs (7 atoms, 180 k-points, 1,960-point k-mesh for the density of states): 52 to 60 s each on 16 vCPUs (Intel Xeon).", "Of these, the runs added for the analysis of the shells (methods run: r²SCAN) used 16 vCPU-minutes.", "Of these, the runs added for the analysis of the band edges (methods run: r²SCAN) used 14 vCPU-minutes.", "A calculation may also rest on runs that weren't added for it."]}}